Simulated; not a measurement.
{"formula": "Na2CeSb2S6", "space_group": "C2/m", "property": "effective masses", "method": {"name": "r²SCAN+rVV10 without spin–orbit coupling or phonons, as the bare bands' conductivity masses, averaged over each edge's carriers at 300 K", "program": "The DFT code and BoltzTraP2 26.3.1"}, "notes": ["A carrier's mass is the harmonic mean over directions.", "The distance to the next band is the least at one k-point, among the states within 0.1 eV of the edge.", "A density-of-states mass gives the effective density of states at 300 K, and can lie under the conductivity mass where a band isn't parabolic.", "Spin–orbit coupling on its heavy atoms can change the masses markedly.", "Values are capped at 50 mₑ. A heavier mass is only rough, and the interpolation's noise can make it far too light.", "Coordinates of k are in the reciprocal axes of the conventional cell.", "The remaining notes are on the crystal's structure and ground state.", "r²SCAN leaves the 4f electron of trivalent Ce at the Fermi level, which can make an insulator a metal. A partly filled 4f shell has several states in r²SCAN, and a calculation can end in one that is up to 0.1 eV per atom above the lowest.", "Without spin–orbit coupling, a narrow gap in r²SCAN+rVV10 of a compound of Sb, Te, Hg or Tl can be too wide as well as too narrow."], "caution": "Some of these results are doubtful; see the notes after them.", "values": {"electron_mass_mₑ": "over 50", "electron_masses_by_direction_mₑ": {"at 4° from a": "over 50", "along b": "over 50", "at 4° from the normal to the ab plane": "over 50"}, "electron_density_of_states_mass_mₑ": 36, "effective_density_of_conduction_states_at_300_K_per_cm3": 5.5e+21, "conduction_bottom_at": "zone-boundary point k = (0, 0, 0.5)", "distance_to_the_next_conduction_band_eV": 0.07, "hole_mass_mₑ": 0.99, "hole_masses_by_direction_mₑ": {"along b": 0.61, "at 9° from the normal to the bc plane": 0.83, "at 9° from c": 5.2}, "hole_density_of_states_mass_mₑ": 3.1, "effective_density_of_valence_states_at_300_K_per_cm3": 1.4e+20, "valence_top_at": "zone-boundary point k = (0.5, 0.5, 0)", "distance_to_the_next_valence_band_eV": 0.29}, "structure": {"cell": {"a": 6.912, "b": 11.99, "c": 6.978, "beta": 109.97}, "sites": [["Na", "4g", 0, 0.1684, 0], ["Ce", "2c", 0, 0, 0.5], ["Sb", "4h", 0, 0.3308, 0.5], ["S", "4i", 0.2452, 0, 0.2719], ["S", "8j", 0.2408, 0.17, 0.7259]], "relaxed_in": "r²SCAN+rVV10", "starting_structure": "a calculated one from the Alexandria database"}, "ground_state": {"method": "r²SCAN+rVV10", "program": "dft", "energy_above_hull_meV_per_atom": 65, "magnetic_order": "none"}, "notes_on_the_results": {"notes": ["The conduction band comes within 0.02 eV of its bottom at the zone-boundary point k = (0.5, 0.5, 0) too.", "Electrons, whose edge lies at the zone-boundary point k = (0, 0, 0.5): 370 mₑ at 4° from a, 530 along b and 3600 at 4° from the normal to the ab plane, with a harmonic mean of 620. Their band comes within 0.02 eV of that edge at the zone-boundary point k = (0.5, 0.5, 0), where the gap counts as direct. Their density-of-states mass, with all bands and valleys, is 36.2 mₑ. At the edge's own wavevector, the next band lies 0.15 eV higher. Among the states within 0.1 eV of the edge, that vertical distance falls to about 0.07 eV.", "The gap of these bands, 0.65 eV, is well under HSE06's with spin–orbit coupling, 1.36, so their edges may be other states than the real ones, or have other shapes.", "The conduction band may be cerium's 4f, which r²SCAN misplaces.", "The remaining notes are on the crystal's structure and ground state.", "Its Ce comes out tetravalent, with no moment, which is doubtful in a compound without N, O, F or Cl: in our tests Ce was trivalent in all 30 such compounds that had a gap and a measured structure, though most of their formulas ask for that. So the real crystal, if it exists, may have moments on Ce, and then a narrower gap or none, whatever the method's usual error."], "on_the_method": {"known_error": "We have no test on bands as narrow as its electrons', whose masses depend strongly on the functional, and whose real carriers often hop as small polarons."}}, "run_times": {"this_property": ["r²SCAN+rVV10 single point with band energies, 5 runs (11 atoms, 100 k-points): from 8 s (bands at 68 k-points) to 27 s (bands at 320 k-points) on 16 vCPUs (Intel Xeon), summing to 90 s.", "BoltzTraP2, band interpolation and Boltzmann transport (11 atoms, 9 bands, 585 irreducible k-points): 8 s on 4 vCPUs (Intel Xeon).", "Together these used 25 vCPU-minutes."]}}